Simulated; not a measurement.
{"formula": "SrCaAu4", "space_group": "P6/mmm", "property": "relaxed structure and formation energy", "method": {"name": "r²SCAN", "program": "dft", "known_error": "On alloys and other crystals with few anions or none in our tests, it missed measured formation enthalpies by 0.05 eV per atom and volumes by 1.5% on average. Its competing phases and elements may have used any of our builds. Put on one zero, their energies agreed within 0.13 meV per atom in nine of ten, but about one magnetic run in fifty ended in another state."}, "notes": ["A learned potential took the relaxation's first steps, and DFT finished it. No distortion of lower symmetry was looked for, except any that an order of spins or orbitals brings, so the crystal may be unstable against one.", "The values with spin–orbit coupling rest on a further run, with no atom moved. All the others leave it out.", "The hull is built from a list of measured and predicted phases of these elements, in the same method. Most of those were relaxed by a learned potential and then loosely by DFT, which in a few left the potential's cell as it was.", "In our tests the cohesive energies of 22 transition metals missed by 0.4 eV per atom on average, and a compound carries its elements' errors in proportion.", "The states at the Fermi level are averaged over about 0.1 eV.", "The formation energy is relative to fcc Sr (ferromagnetic in r²SCAN, unlike the real metal; the moments lower that metal by about 8 meV per Sr atom), fcc Ca and fcc Au."], "caution": "Some of these results are doubtful; see the notes after them.", "structure": {"cell": {"a": 4.724, "c": 7.453}, "sites": [["Sr", "1a", 0, 0, 0], ["Ca", "1b", 0, 0, 0.5], ["Au", "4h", "1/3", "2/3", 0.2738]], "relaxed_in": "r²SCAN", "before_relaxation": {"source": "a guess, made by putting other elements into another crystal's structure, and relaxing or resizing it with learned potentials", "space_group": "P6/mmm", "cell": {"a": 4.722, "c": 7.453}, "sites": [["Sr", "1a", 0, 0, 0], ["Ca", "1b", 0, 0, 0.5], ["Au", "4h", "1/3", "2/3", 0.2739]]}}, "values": {"formation_energy_eV_per_atom": -0.773, "energy_above_hull_meV_per_atom": 5, "cohesive_energy_eV_per_atom": 3.7, "band_gap_eV": 0.0, "states_at_fermi_level_per_eV_per_atom": 0.29, "unenhanced_sommerfeld_coefficient_mJ_per_K2_per_mol_of_atoms": 0.69, "density_g_per_cm3": 10.55, "volume_Å3_per_atom": 24.01, "magnetic_order": "none", "formation_energy_with_spin_orbit_eV_per_atom": -0.766, "band_gap_with_spin_orbit_eV": 0.0, "states_at_fermi_level_with_spin_orbit_per_eV_per_atom": 0.31, "dimensions_of_bonding": 3, "is_polar": false, "nearest_neighbours_Å": {"Au–Au": 2.73, "Ca–Au": 3.21, "Sr–Au": 3.41}, "neighbours": {"Sr": "12 Au at 3.41 Å and 2 Ca at 3.73 Å", "Ca": "12 Au at 3.21 Å and 2 Sr at 3.73 Å", "Au": "4 Au (3 at 2.73 and 1 at 3.37 Å), 3 Ca at 3.21 Å and 3 Sr at 3.41 Å"}, "lowest_mixture_of_other_formulas": [{"formula": "CaAu2", "space_group": "Imma", "share_of_atoms": 0.5, "formation_energy_eV_per_atom": -0.763, "structure_is_from": "the Materials Project"}, {"formula": "SrAu2", "space_group": "Imma", "share_of_atoms": 0.5, "formation_energy_eV_per_atom": -0.793, "structure_is_from": "the Materials Project"}], "energy_above_that_mixture_meV_per_atom": 5}, "notes_on_the_results": {"notes": ["Learned potentials relaxed some other structures of this formula and put them higher, and DFT didn't calculate them, so one may still be lower. The nearest is in space group Immm, and is estimated to lie about 10 meV per atom higher.", "The relaxed crystal is itself among the listed phases, one built by analogy with a form of BaCaAu₄.", "No lower state came from starting with parallel spins."]}, "run_times": {"relaxation_and_ground_state": ["The learned potential PET-MAD, first guess at the structure, which DFT may not use (6 atoms): 13 s on 4 vCPUs (AMD EPYC).", "r²SCAN single point, 5 runs (6 atoms): from 5 s (320 k-points, light settings) to 11 s (847 k-points) on 4 vCPUs (AMD EPYC), summing to 38 s.", "r²SCAN relaxation (6 atoms, 320 k-points, 2 steps): 8 s on 4 vCPUs (AMD EPYC).", "r²SCAN single point with band energies (6 atoms, 486 k-points, bands at 138 k-points): 20 s on 4 vCPUs (AMD EPYC).", "r²SCAN single point with density of states (6 atoms, 144 k-points, 1,152-point k-mesh for the density of states): 13 s on 4 vCPUs (AMD EPYC).", "r²SCAN+SOC single point with density of states (6 atoms, 144 k-points, 1,152-point k-mesh for the density of states): 14 s on 16 vCPUs (AMD EPYC).", "Together these used 9.9 vCPU-minutes."]}}